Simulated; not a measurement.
{"formula": "Sr2AlSiP", "space_group": "P2_1/m", "property": "Bader charges", "method": {"name": "r²SCAN+rVV10, with Bader's analysis of the density", "program": "our DFT code", "known_error": "In our tests on over 100 crystals, our DFT code's and VASP's mean charges of an element differed by 0.01 e in the median, and by about 0.3 e at most, in perchlorates, where our DFT code's match a calculation with all the electrons."}, "notes": ["A Bader charge is not an oxidation state: in a salt it's usually smaller, and in an alloy it also counts how the atoms share the space.", "Our own script averages the atoms' charges, and gives any maximum of the density on a bond between two like atoms of a non-metal or metalloid to those atoms."], "caution": "The crystal's structure or ground state is in some doubt; see the notes after the results.", "values": {"mean_charges_e": {"Sr": 1.41, "Al": 1.58, "Si": -2.3, "P": -2.1}, "mean_basin_volumes_Å3": {"Sr": 21.1, "Al": 12.6, "Si": 48.5, "P": 37.7}}, "structure": {"cell": {"a": 7.519, "b": 4.224, "c": 9.289, "beta": 107.19}, "sites": [["Sr", "2e", 0.1755, 0.25, 0.401], ["Sr", "2e", 0.2292, 0.25, 0.9617], ["Al", "2e", 0.507, 0.25, 0.7311], ["Si", "2e", 0.6772, 0.25, 0.3025], ["P", "2e", 0.8231, 0.25, 0.8237]], "relaxed_in": "r²SCAN+rVV10", "starting_structure": "a calculated one from the Alexandria database"}, "ground_state": {"method": "r²SCAN+rVV10", "program": "our DFT code", "energy_above_hull_meV_per_atom": 78, "magnetic_order": "none"}, "notes_on_the_results": {"notes": ["The remaining notes are on the crystal's structure and ground state.", "In r²SCAN+rVV10, a gap as narrow as this crystal's is often half the real one, or less."]}, "run_times": {"this_property": ["Our DFT code, r²SCAN+rVV10 single point with Bader charges (10 atoms, 144 k-points): 9 s on 16 vCPUs (AMD EPYC)."]}}